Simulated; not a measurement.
{"material": "amorphous Al₀.₇Ta₀.₃O₁.₈ on Si", "family": "amorphous insulators on silicon, germanium and other cubic channels", "design": {"channel": "Si", "host": "Al", "guest": "Ta", "share": 0.3, "nitrogen": 0}, "what": "one periodic stack of amorphous Al₀.₇Ta₀.₃O₁.₈ and Si(001), with two interfaces", "formula": "Al31Ta13O95Si88", "method": "A stack is periodic, with two abrupt interfaces on Si(001), and has no native oxide, interlayer, hydrogen or fixed charge. The insulator has just enough extra anions to take the electrons of the faces' cut bonds. The insulator was melted and quenched between the faces by the learned potential PET-MAD, with every mass set to 25 u, under restraints that keep the channel whole, its back bonds free of anions, the anions apart and the film unpolarised. Then r²SCAN relaxed it for up to about eight steps at one k-point, with the channel's inner planes held, and lined up the two sides by the potentials at their atoms. The insulator's edges are medians over 6 cells of the glass alone, which PET-MAD quenched and r²SCAN relaxed. They are from PBE0 with 1/ε∞ of exact exchange, in one snapshot of PET-MAD's zero-point and 300 K vibrations. The channel's edges are HSE06's at r²SCAN's lattice, with the valence edge raised as spin–orbit coupling raises r²SCAN's. The code is our DFT code, but for the channel's lattice and spin–orbit shift and the glass's ε∞, which are VASP's.", "check_against_measurements": {"summary": "This method failed its check, against internal photoemission from one group on 12 channels and photoemission from seven groups on silicon. Between channels, a change in the insulator's conduction edge over the channel's valence edge was 0.68 eV off (root mean square), where 0.5 was allowed and predicting no change gives 0.70. A change of insulator was 0.69 eV off for electrons, against 0.64, and 0.87 for holes, against 0.92. Without silica, both were about twice as far off as predicting no change. Against internal photoemission, the conduction edges of insulators other than silica lay 0.5 eV too low on silicon, on average, and 0.5 eV too high on germanium. Barriers for holes were 0.7 eV too high on average, and Al₂O₃'s and HfO₂'s on silicon 0.9 to 2.3 eV too high. Nine of the alloy channels weren't compared, SiGe among them. The channel's gap, which the barrier for electrons subtracts, is unchecked, as are the density, the permittivity and the bonds.", "properties": {}}, "caveats": ["The potential feels no long-range field, and it sets where the ions near the interface end up, and so the interface's dipole. Melting eight pairs again in r²SCAN moved their mean barriers by up to 0.7 eV, and the standard errors leave that out.", "A stack has a gap if r²SCAN gives it over 0.3 eV at its one k-point. The others are averaged in, and the mean is unsound if they are the majority.", "By our own rule, a cell is partly crystallised if its cations' strongest Bragg peak is over half a perfect crystal's. Glassy ones have 0.15 to 0.4 of it, and some lie between.", "The hybrid's gaps of these glasses can miss those of real films by about 2 eV either way. Silica's is 9.9 eV against a measured 8.9 (Afanas'ev and Stesmans, 2000)."], "why_null": "On silicon, melts by this potential put the conduction edges of Al₂O₃, AlN and ZrO₂ 0.9 to 1.7 eV below those from internal photoemission, so such melts' barriers are left null where the cations are mostly Al or mostly Zr.", "against_photoemission": "This very pair wasn't compared. In the check's Al₂O₃ on Si, the insulator's conduction edge over the channel's valence edge is 1.37 eV below the median of 4 series of measurements (whose values span 0.6 eV), and the barrier for holes is 1.87 eV above the median of 6 series of measurements (whose values span 1.0 eV). This design may miss by another amount.", "this_stack": {"electron_barrier_ev": null, "hole_barrier_ev": null, "r2scan_gap_at_one_k_point_ev": 0.364}, "mean_of_all_stacks": {"electron_barrier_ev": null, "hole_barrier_ev": null, "percent_with_a_gap": 90.0}, "partly_crystallised": false, "strongest_bragg_peak_of_the_cations": 0.23, "mean_atom_of_the_channel_faces": {"bonds_to_insulator_anions": 2.0, "bonds_to_insulator_cations": 0.0, "bonds_along_the_face": 0.0, "share_with_under_four_bonds": 0.0}, "largest_force_left_ev_angstrom": 0.042, "quench_ps": 13.8, "structure_from_learned_potential": {"lattice_angstrom": [[10.88, 0.0, 0.0], [0.0, 10.88, 0.0], [0.0, 0.0, 30.934]], "sites_fractional": [["Si", 0.0068, 0.0362, 0.4421], ["Si", 0.2133, 0.2415, 0.4433], ["Si", 0.0003, 0.5296, 0.4423], ["Si", 0.2107, 0.7377, 0.4422], ["Si", 0.5157, 0.0395, 0.4443], ["Si", 0.714, 0.2607, 0.4401], ["Si", 0.5123, 0.5291, 0.436], ["Si", 0.7137, 0.7407, 0.4427], ["Si", 0.1121, 0.3836, 0.3984], ["Si", 0.3658, 0.1358, 0.4004], ["Si", 0.1135, 0.8861, 0.3985], ["Si", 0.362, 0.6363, 0.3976], ["Si", 0.6161, 0.3889, 0.3907], ["Si", 0.8672, 0.1442, 0.3987], ["Si", 0.6133, 0.8852, 0.399], ["Si", 0.8616, 0.636, 0.3979], ["Si", 0.9975, 0.254, 0.3524], ["Si", 0.2498, 0.0015, 0.3543], ["Si", 0.9968, 0.7534, 0.3534], ["Si", 0.2481, 0.5003, 0.3535], ["Si", 0.4944, 0.2503, 0.352], ["Si", 0.7497, 0.004, 0.3546], ["Si", 0.4955, 0.7542, 0.3533], ["Si", 0.7534, 0.5041, 0.3508], ["Si", 0.125, 0.125, 0.3077], ["Si", 0.375, 0.375, 0.3077], ["Si", 0.125, 0.625, 0.3077], ["Si", 0.375, 0.875, 0.3077], ["Si", 0.625, 0.125, 0.3077], ["Si", 0.875, 0.375, 0.3077], ["Si", 0.625, 0.625, 0.3077], ["Si", 0.875, 0.875, 0.3077], ["Si", 0.0, 0.0, 0.2638], ["Si", 0.25, 0.25, 0.2638], ["Si", 0.0, 0.5, 0.2638], ["Si", 0.25, 0.75, 0.2638], ["Si", 0.5, 0.0, 0.2638], ["Si", 0.75, 0.25, 0.2638], ["Si", 0.5, 0.5, 0.2638], ["Si", 0.75, 0.75, 0.2638], ["Si", 0.125, 0.375, 0.2198], ["Si", 0.375, 0.125, 0.2198], ["Si", 0.125, 0.875, 0.2198], ["Si", 0.375, 0.625, 0.2198], ["Si", 0.625, 0.375, 0.2198], ["Si", 0.875, 0.125, 0.2198], ["Si", 0.625, 0.875, 0.2198], ["Si", 0.875, 0.625, 0.2198], ["Si", 0.0, 0.25, 0.1759], ["Si", 0.25, 0.0, 0.1759], ["Si", 0.0, 0.75, 0.1759], ["Si", 0.25, 0.5, 0.1759], ["Si", 0.5, 0.25, 0.1759], ["Si", 0.75, 0.0, 0.1759], ["Si", 0.5, 0.75, 0.1759], ["Si", 0.75, 0.5, 0.1759], ["Si", 0.125, 0.125, 0.1319], ["Si", 0.375, 0.375, 0.1319], ["Si", 0.125, 0.625, 0.1319], ["Si", 0.375, 0.875, 0.1319], ["Si", 0.625, 0.125, 0.1319], ["Si", 0.875, 0.375, 0.1319], ["Si", 0.625, 0.625, 0.1319], ["Si", 0.875, 0.875, 0.1319], ["Si", 0.0024, 0.996, 0.0863], ["Si", 0.2515, 0.2534, 0.0896], ["Si", 0.0051, 0.4929, 0.0854], ["Si", 0.2502, 0.7531, 0.0888], ["Si", 0.5014, 0.9965, 0.0883], ["Si", 0.7601, 0.2447, 0.0871], ["Si", 0.5045, 0.4944, 0.089], ["Si", 0.7536, 0.7502, 0.0872], ["Si", 0.1406, 0.3687, 0.0395], ["Si", 0.3781, 0.1312, 0.0483], ["Si", 0.133, 0.877, 0.0414], ["Si", 0.3805, 0.627, 0.0491], ["Si", 0.6374, 0.3745, 0.0456], ["Si", 0.882, 0.1178, 0.0397], ["Si", 0.6311, 0.8795, 0.0431], ["Si", 0.8818, 0.6257, 0.0432], ["Si", 0.0302, 0.2224, 0.9968], ["Si", 0.2495, 0.0247, 0.0012], ["Si", 0.0276, 0.7276, 0.9995], ["Si", 0.2483, 0.5298, 0.0004], ["Si", 0.5275, 0.2297, 0.0062], ["Si", 0.7308, 0.0171, 0.995], ["Si", 0.523, 0.7296, 0.0054], ["Si", 0.7356, 0.5218, 0.0007], ["O", 0.2278, 0.5599, 0.7223], ["O", 0.2452, 0.3074, 0.4905], ["O", 0.759, 0.3225, 0.6666], ["O", 0.378, 0.4466, 0.578], ["Al", 0.9726, 0.381, 0.911], ["O", 0.3411, 0.6295, 0.6372], ["Al", 0.7006, 0.3344, 0.6171], ["O", 0.7714, 0.4849, 0.9508], ["O", 0.7953, 0.6048, 0.7916], ["O", 0.0317, 0.4265, 0.8107], ["O", 0.3004, 0.8124, 0.8091], ["O", 0.3068, 0.9013, 0.6571], ["Al", 0.2467, 0.7866, 0.8633], ["Al", 0.3362, 0.2363, 0.6971], ["O", 0.4077, 0.3426, 0.8783], ["Ta", 0.0533, 0.1627, 0.7429], ["O", 0.209, 0.1328, 0.6954], ["Al", 0.086, 0.6705, 0.7107], ["O", 0.6248, 0.6219, 0.9945], ["O", 0.8455, 0.7774, 0.8757], ["O", 0.9815, 0.0117, 0.8973], ["O", 0.9667, 0.3052, 0.9602], ["O", 0.2285, 0.91, 0.898], ["O", 0.6318, 0.1715, 0.7384], ["Al", 0.5075, 0.2565, 0.9122], ["O", 0.2051, 0.5489, 0.5338], ["O", 0.1038, 0.7073, 0.656], ["Al", 0.2595, 0.28, 0.8771], ["O", 0.1086, 0.7064, 0.8667], ["O", 0.7152, 0.0253, 0.5377], ["Al", 0.3423, 0.5281, 0.6816], ["Ta", 0.9347, 0.4677, 0.5518], ["O", 0.9016, 0.2865, 0.8704], ["O", 0.6077, 0.2009, 0.6037], ["O", 0.6041, 0.5245, 0.546], ["Al", 0.1278, 0.0356, 0.9145], ["O", 0.9841, 0.5373, 0.892], ["O", 0.5029, 0.1005, 0.9009], ["O", 0.9005, 0.191, 0.7206], ["O", 0.7408, 0.5136, 0.859], ["O", 0.5601, 0.4243, 0.6223], ["O", 0.6595, 0.3013, 0.8993], ["O", 0.7606, 0.4145, 0.7489], ["O", 0.4821, 0.0219, 0.4963], ["O", 0.9826, 0.7657, 0.9516], ["Al", 0.8336, 0.9532, 0.8973], ["Ta", 0.9851, 0.7882, 0.6052], ["O", 0.2122, 0.7909, 0.7301], ["O", 0.4704, 0.4466, 0.4768], ["Al", 0.9779, 0.7007, 0.901], ["O", 0.126, 0.1027, 0.9744], ["O", 0.729, 0.057, 0.8653], ["O", 0.7166, 0.3345, 0.4861], ["O", 0.7028, 0.2756, 0.8125], ["Al", 0.7638, 0.2745, 0.7179], ["O", 0.5856, 0.6855, 0.6286], ["Al", 0.4428, 0.9908, 0.6435], ["O", 0.1135, 0.3316, 0.8889], ["O", 0.7606, 0.8015, 0.4868], ["O", 0.594, 0.961, 0.7967], ["O", 0.4257, 0.1541, 0.6562], ["Al", 0.0998, 0.5497, 0.843], ["Ta", 0.4242, 0.5145, 0.8452], ["O", 0.4765, 0.9991, 0.5881], ["O", 0.8029, 0.3869, 0.5764], ["Ta", 0.4968, 0.5872, 0.587], ["Al", 0.5503, 0.2643, 0.7829], ["Al", 0.2445, 0.7586, 0.6331], ["Al", 0.7596, 0.2198, 0.8618], ["Al", 0.6753, 0.4623, 0.9069], ["O", 0.9541, 0.611, 0.5816], ["O", 0.938, 0.9918, 0.4847], ["O", 0.958, 0.7668, 0.7263], ["Al", 0.0995, 0.4675, 0.7582], ["O", 0.4133, 0.63, 0.7944], ["O", 0.6251, 0.1416, 0.4497], ["O", 0.987, 0.5372, 0.7237], ["O", 0.609, 0.7229, 0.8389], ["O", 0.5405, 0.427, 0.8059], ["Al", 0.3226, 0.1708, 0.7916], ["O", 0.0515, 0.9856, 0.7216], ["O", 0.6145, 0.6307, 0.4531], ["O", 0.7298, 0.6519, 0.7062], ["O", 0.5099, 0.2642, 0.5389], ["O", 0.5284, 0.5333, 0.9011], ["O", 0.9463, 0.4881, 0.4909], ["Al", 0.046, 0.2802, 0.8354], ["Al", 0.3696, 0.0039, 0.9077], ["Al", 0.5619, 0.0443, 0.8494], ["O", 0.2923, 0.2442, 0.5819], ["O", 0.5602, 0.9081, 0.6747], ["O", 0.2571, 0.1317, 0.9002], ["Al", 0.8316, 0.5639, 0.7376], ["O", 0.2528, 0.7828, 0.4893], ["O", 0.3978, 0.2612, 0.7502], ["Ta", 0.5616, 0.0886, 0.5466], ["O", 0.1335, 0.3172, 0.7397], ["O", 0.0008, 0.1629, 0.7997], ["O", 0.4784, 0.5904, 0.7049], ["O", 0.2239, 0.0533, 0.7727], ["Ta", 0.2356, 0.3819, 0.5447], ["O", 0.1291, 0.6189, 0.9926], ["O", 0.3495, 0.3711, 0.6651], ["O", 0.218, 0.248, 0.8239], ["O", 0.3452, 0.9878, 0.9642], ["O", 0.7621, 0.9548, 0.7167], ["O", 0.6284, 0.1271, 0.9894], ["O", 0.8522, 0.7805, 0.647], ["Ta", 0.4877, 0.8052, 0.8097], ["O", 0.4556, 0.9188, 0.8597], ["Ta", 0.4439, 0.2898, 0.6097], ["O", 0.4635, 0.7557, 0.9583], ["Al", 0.5842, 0.3932, 0.512], ["O", 0.4676, 0.2934, 0.9642], ["Al", 0.7168, 0.4449, 0.8048], ["O", 0.0677, 0.3631, 0.5642], ["O", 0.169, 0.7782, 0.5819], ["O", 0.4144, 0.0075, 0.729], ["Al", 0.761, 0.6709, 0.8418], ["Ta", 0.5937, 0.99, 0.7335], ["O", 0.0136, 0.9343, 0.6406], ["O", 0.4046, 0.7009, 0.5573], ["O", 0.1318, 0.614, 0.7893], ["O", 0.3667, 0.6789, 0.8779], ["Al", 0.2673, 0.6822, 0.7706], ["Al", 0.4189, 0.6285, 0.9295], ["O", 0.3186, 0.526, 0.9543], ["Ta", 0.9117, 0.8924, 0.6906], ["O", 0.7701, 0.9592, 0.9492], ["Al", 0.2518, 0.7061, 0.538], ["O", 0.1166, 0.1328, 0.4563], ["O", 0.2587, 0.489, 0.8448], ["O", 0.1065, 0.6312, 0.4516], ["O", 0.4725, 0.1556, 0.8171], ["Al", 0.8276, 0.9211, 0.5157], ["O", 0.9084, 0.8579, 0.5595], ["Ta", 0.2399, 0.9657, 0.7183], ["Ta", 0.5836, 0.7139, 0.6892], ["O", 0.54, 0.8032, 0.7475]]}, "structure_after_r2scan": {"lattice_angstrom": [[10.88, 0.0, 0.0], [0.0, 10.88, 0.0], [0.0, 0.0, 30.934]], "sites_fractional": [["Si", 0.0096, 0.0293, 0.4397], ["Si", 0.2157, 0.2331, 0.44], ["Si", 0.005, 0.5244, 0.4405], ["Si", 0.2139, 0.7323, 0.4405], ["Si", 0.5193, 0.0323, 0.4415], ["Si", 0.718, 0.2524, 0.4374], ["Si", 0.5141, 0.5212, 0.4349], ["Si", 0.716, 0.7319, 0.4409], ["Si", 0.1154, 0.3796, 0.3974], ["Si", 0.3684, 0.13, 0.399], ["Si", 0.1163, 0.8812, 0.3975], ["Si", 0.3635, 0.6303, 0.3975], ["Si", 0.6177, 0.3835, 0.3899], ["Si", 0.8698, 0.1389, 0.3976], ["Si", 0.6164, 0.8792, 0.398], ["Si", 0.8637, 0.6297, 0.3972], ["Si", 0.9976, 0.2523, 0.3516], ["Si", 0.2495, 0.999, 0.3531], ["Si", 0.9968, 0.7507, 0.3528], ["Si", 0.2483, 0.4989, 0.3526], ["Si", 0.4942, 0.2482, 0.3511], ["Si", 0.7494, 0.0018, 0.3537], ["Si", 0.4952, 0.7511, 0.3528], ["Si", 0.7526, 0.5018, 0.35], ["Si", 0.125, 0.125, 0.3077], ["Si", 0.375, 0.375, 0.3077], ["Si", 0.125, 0.625, 0.3077], ["Si", 0.375, 0.875, 0.3077], ["Si", 0.625, 0.125, 0.3077], ["Si", 0.875, 0.375, 0.3077], ["Si", 0.625, 0.625, 0.3077], ["Si", 0.875, 0.875, 0.3077], ["Si", 0.0, 0.0, 0.2638], ["Si", 0.25, 0.25, 0.2638], ["Si", 0.0, 0.5, 0.2638], ["Si", 0.25, 0.75, 0.2638], ["Si", 0.5, 0.0, 0.2638], ["Si", 0.75, 0.25, 0.2638], ["Si", 0.5, 0.5, 0.2638], ["Si", 0.75, 0.75, 0.2638], ["Si", 0.125, 0.375, 0.2198], ["Si", 0.375, 0.125, 0.2198], ["Si", 0.125, 0.875, 0.2198], ["Si", 0.375, 0.625, 0.2198], ["Si", 0.625, 0.375, 0.2198], ["Si", 0.875, 0.125, 0.2198], ["Si", 0.625, 0.875, 0.2198], ["Si", 0.875, 0.625, 0.2198], ["Si", 0.0, 0.25, 0.1759], ["Si", 0.25, 0.0, 0.1759], ["Si", 0.0, 0.75, 0.1759], ["Si", 0.25, 0.5, 0.1759], ["Si", 0.5, 0.25, 0.1759], ["Si", 0.75, 0.0, 0.1759], ["Si", 0.5, 0.75, 0.1759], ["Si", 0.75, 0.5, 0.1759], ["Si", 0.125, 0.125, 0.1319], ["Si", 0.375, 0.375, 0.1319], ["Si", 0.125, 0.625, 0.1319], ["Si", 0.375, 0.875, 0.1319], ["Si", 0.625, 0.125, 0.1319], ["Si", 0.875, 0.375, 0.1319], ["Si", 0.625, 0.625, 0.1319], ["Si", 0.875, 0.875, 0.1319], ["Si", 0.0034, 0.9938, 0.0862], ["Si", 0.2537, 0.2508, 0.0891], ["Si", 0.0064, 0.4906, 0.085], ["Si", 0.2519, 0.75, 0.0885], ["Si", 0.5031, 0.9937, 0.088], ["Si", 0.7607, 0.2432, 0.0869], ["Si", 0.505, 0.4933, 0.0888], ["Si", 0.7545, 0.7475, 0.0866], ["Si", 0.1411, 0.364, 0.0386], ["Si", 0.3795, 0.127, 0.0475], ["Si", 0.1309, 0.8702, 0.0411], ["Si", 0.3805, 0.6235, 0.0478], ["Si", 0.6349, 0.3699, 0.0449], ["Si", 0.8822, 0.114, 0.0394], ["Si", 0.6297, 0.8735, 0.0418], ["Si", 0.8812, 0.6208, 0.042], ["Si", 0.033, 0.2132, 0.9963], ["Si", 0.2497, 0.0159, 0.0024], ["Si", 0.0293, 0.7188, 0.998], ["Si", 0.25, 0.5231, 0.9996], ["Si", 0.5298, 0.2221, 0.0048], ["Si", 0.7334, 0.0099, 0.995], ["Si", 0.5222, 0.7239, 0.003], ["Si", 0.7333, 0.5157, 0.0004], ["O", 0.2365, 0.5366, 0.7195], ["O", 0.2547, 0.295, 0.4874], ["O", 0.7641, 0.2965, 0.6652], ["O", 0.389, 0.4296, 0.5764], ["Al", 0.9839, 0.3591, 0.9077], ["O", 0.3515, 0.6075, 0.636], ["Al", 0.7114, 0.3127, 0.615], ["O", 0.7707, 0.4716, 0.9512], ["O", 0.805, 0.576, 0.7906], ["O", 0.0434, 0.4033, 0.8081], ["O", 0.3106, 0.789, 0.8073], ["O", 0.3186, 0.8798, 0.6547], ["Al", 0.2563, 0.765, 0.8617], ["Al", 0.352, 0.2116, 0.6948], ["O", 0.4194, 0.3167, 0.875], ["Ta", 0.0649, 0.1403, 0.7391], ["O", 0.2224, 0.1113, 0.6932], ["Al", 0.0964, 0.6479, 0.7084], ["O", 0.6227, 0.6148, 0.9908], ["O", 0.8535, 0.7531, 0.8741], ["O", 0.9903, 0.9905, 0.8966], ["O", 0.9724, 0.2883, 0.9569], ["O", 0.2376, 0.8898, 0.8956], ["O", 0.6435, 0.1457, 0.7373], ["Al", 0.5167, 0.2318, 0.9113], ["O", 0.2204, 0.5347, 0.5306], ["O", 0.1149, 0.688, 0.654], ["Al", 0.2695, 0.2572, 0.8749], ["O", 0.1184, 0.6842, 0.8647], ["O", 0.725, 0.0092, 0.5352], ["Al", 0.3535, 0.5048, 0.68], ["Ta", 0.9434, 0.4501, 0.5493], ["O", 0.9122, 0.2631, 0.8672], ["O", 0.6174, 0.1803, 0.6012], ["O", 0.6151, 0.5087, 0.5439], ["Al", 0.136, 0.0156, 0.9148], ["O", 0.9926, 0.5156, 0.8891], ["O", 0.5086, 0.0757, 0.8994], ["O", 0.9116, 0.1622, 0.716], ["O", 0.7476, 0.4862, 0.8584], ["O", 0.5721, 0.4043, 0.6194], ["O", 0.6689, 0.2773, 0.8988], ["O", 0.7733, 0.3849, 0.7482], ["O", 0.4882, 0.0081, 0.4937], ["O", 0.9857, 0.7524, 0.9489], ["Al", 0.8425, 0.9317, 0.8986], ["Ta", 0.9972, 0.7693, 0.6018], ["O", 0.2255, 0.7675, 0.7279], ["O", 0.4757, 0.4365, 0.476], ["Al", 0.9877, 0.6794, 0.8996], ["O", 0.1292, 0.0938, 0.974], ["O", 0.7372, 0.0327, 0.8647], ["O", 0.7248, 0.3242, 0.4839], ["O", 0.7101, 0.2493, 0.8121], ["Al", 0.7739, 0.2464, 0.7161], ["O", 0.598, 0.6638, 0.6273], ["Al", 0.4566, 0.9679, 0.6409], ["O", 0.124, 0.3117, 0.8854], ["O", 0.7666, 0.7872, 0.4855], ["O", 0.6052, 0.9332, 0.7952], ["O", 0.4382, 0.131, 0.6533], ["Al", 0.109, 0.5274, 0.841], ["Ta", 0.4344, 0.4903, 0.8442], ["O", 0.4898, 0.9763, 0.5856], ["O", 0.815, 0.3667, 0.5751], ["Ta", 0.5086, 0.568, 0.585], ["Al", 0.5606, 0.2384, 0.7818], ["Al", 0.2558, 0.7363, 0.631], ["Al", 0.7691, 0.1954, 0.8615], ["Al", 0.6812, 0.439, 0.907], ["O", 0.9659, 0.5937, 0.579], ["O", 0.9445, 0.9795, 0.4824], ["O", 0.9719, 0.7472, 0.7246], ["Al", 0.1097, 0.4459, 0.7561], ["O", 0.4228, 0.605, 0.7921], ["O", 0.628, 0.1347, 0.4482], ["O", 0.9962, 0.5156, 0.7218], ["O", 0.6179, 0.6907, 0.8366], ["O", 0.5502, 0.4029, 0.8038], ["Al", 0.334, 0.1454, 0.7899], ["O", 0.0665, 0.9622, 0.7179], ["O", 0.6151, 0.6239, 0.4517], ["O", 0.7413, 0.6242, 0.705], ["O", 0.521, 0.248, 0.5372], ["O", 0.534, 0.5106, 0.9001], ["O", 0.9531, 0.4757, 0.4889], ["Al", 0.0568, 0.2563, 0.8325], ["Al", 0.3749, 0.9824, 0.9086], ["Al", 0.5713, 0.0179, 0.8485], ["O", 0.3043, 0.2283, 0.579], ["O", 0.5709, 0.8834, 0.6729], ["O", 0.2638, 0.111, 0.899], ["Al", 0.8409, 0.5348, 0.7368], ["O", 0.2623, 0.7739, 0.4876], ["O", 0.4095, 0.2361, 0.7485], ["Ta", 0.5707, 0.0693, 0.5438], ["O", 0.1408, 0.2962, 0.7363], ["O", 0.0122, 0.1412, 0.7957], ["O", 0.4905, 0.5644, 0.703], ["O", 0.2366, 0.0287, 0.7701], ["Ta", 0.2461, 0.3678, 0.5414], ["O", 0.1322, 0.6122, 0.9889], ["O", 0.3632, 0.3482, 0.6636], ["O", 0.229, 0.2233, 0.8215], ["O", 0.3392, 0.9719, 0.9642], ["O", 0.7716, 0.9292, 0.7143], ["O", 0.6307, 0.1197, 0.9867], ["O", 0.8662, 0.7557, 0.6451], ["Ta", 0.4978, 0.7784, 0.809], ["O", 0.4687, 0.8906, 0.8582], ["Ta", 0.4544, 0.2702, 0.6067], ["O", 0.4644, 0.7458, 0.9547], ["Al", 0.591, 0.3782, 0.5094], ["O", 0.4709, 0.2797, 0.9612], ["Al", 0.7264, 0.4179, 0.8042], ["O", 0.0799, 0.35, 0.5615], ["O", 0.1805, 0.7589, 0.58], ["O", 0.4271, 0.9861, 0.7259], ["Al", 0.7716, 0.6431, 0.8412], ["Ta", 0.605, 0.9637, 0.7323], ["O", 0.0222, 0.9146, 0.6375], ["O", 0.4159, 0.6833, 0.5561], ["O", 0.1422, 0.5914, 0.7871], ["O", 0.3769, 0.6561, 0.8752], ["Al", 0.2778, 0.6596, 0.769], ["Al", 0.4268, 0.6108, 0.9284], ["O", 0.3226, 0.5133, 0.9536], ["Ta", 0.9227, 0.869, 0.688], ["O", 0.7756, 0.9491, 0.9495], ["Al", 0.2651, 0.6919, 0.535], ["O", 0.118, 0.127, 0.4543], ["O", 0.2687, 0.4668, 0.8429], ["O", 0.1066, 0.6296, 0.4516], ["O", 0.4829, 0.1271, 0.8149], ["Al", 0.837, 0.9054, 0.5132], ["O", 0.9187, 0.8406, 0.557], ["Ta", 0.2523, 0.9423, 0.7159], ["Ta", 0.5955, 0.6882, 0.6878], ["O", 0.5501, 0.779, 0.7455]]}, "definitions": "The barrier for holes is the channel's valence edge less the insulator's, and that for electrons is the insulator's conduction edge less the channel's. By our own rule, the glass's valence edge passes over one filled level for every 20 anions, which in oxides usually puts it 0.2 to 0.7 eV under the highest, and with nitrogen can put it further. Its conduction edge passes over up to as many empty levels that are spread over fewer than ten atoms.", "run_times": ["r²SCAN and HSE06 on the channel's crystal in our DFT code (8 atoms): 26 s on 16 vCPUs (Intel Xeon).", "melt, quench and vibrations of the glass with PET-MAD, 6 runs (112 atoms): 2,034 to 2,178 s each on 4 vCPUs (AMD EPYC).", "r²SCAN relaxation of the glass in our DFT code, 6 runs (112 atoms): 104 to 454 s each on 16 vCPUs (AMD EPYC, Intel Xeon).", "levels of the glass in our DFT code, once with HSE06 and twice with dielectric-dependent PBE0, 6 runs (112 atoms): 170 to 621 s each on 16 vCPUs (AMD EPYC, Intel Xeon).", "melt and quench of the insulator on the channel with PET-MAD, 10 runs (227 atoms): 922 to 2,918 s each on 16 vCPUs (AMD EPYC).", "r²SCAN relaxation of the stack in our DFT code, 10 runs (227 atoms): 101 to 297 s each on 16 vCPUs (AMD EPYC, Intel Xeon)."]}